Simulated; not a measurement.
{"formula": "Ru2Ga", "space_group": "I4/mmm", "property": "electric field gradients and quadrupole couplings", "method": {"name": "r²SCAN", "program": "dft", "known_error": "In our tests on 74 crystals, 83 quadrupole couplings of various elements lay typically 10% from the measured ones, and within 25% four times in five, though small ones can be far off."}, "notes": ["The gradients are for atoms at rest. Vzz is the tensor's principal value of largest size. A coupling is the size of eQVzz/h, for the isotope's tabulated quadrupole moment Q (Stone, IAEA, INDC(NDS)-0833, 2021)."], "caution": "Some of these results are doubtful; see the notes after them.", "values": {"sites": {"Ru": {"Vzz_1e21_V_per_m2": -1.19, "asymmetry": 0.0, "isotope": "101Ru", "quadrupole_coupling_size_MHz": 13.2, "highest_NQR_line_MHz": 3.97}, "Ga": {"Vzz_1e21_V_per_m2": -7.53, "asymmetry": 0.0, "Vzz_axis": "along c", "isotope": "69Ga", "quadrupole_coupling_size_MHz": 31.1, "highest_NQR_line_MHz": 15.6}}}, "structure": {"cell": {"a": 2.755, "c": 10.896}, "sites": [["Ru", "4e", 0, 0, 0.3274], ["Ga", "2a", 0, 0, 0]], "relaxed_in": "r²SCAN", "starting_structure": "a calculated one from the Alexandria database"}, "ground_state": {"method": "r²SCAN", "program": "dft", "energy_above_hull_meV_per_atom": 65, "magnetic_order": "none"}, "notes_on_the_results": {"notes": ["By Löwdin's projections, Ga's p orbital along the axis of Vzz holds 0.90 electrons, and the two across it 0.70 each on average. These counts move charge from anions to cations, so they compare only between sites with like neighbours, and to about 0.03 electron. In our tests such counts followed large changes of a gradient, but not always those of about 10%.", "At Ru, a coarser mesh of k-points may change the gradient by up to a quarter, or by 0.04 × 10²¹ V/m² where it is small."]}, "run_times": {"this_property": ["r²SCAN single point with electric field gradients (3 atoms, 24,696 k-points): 11 s on 16 vCPUs (Intel Xeon).", "r²SCAN single point with electric field gradients (3 atoms, 10,800 k-points): 39 s on 4 vCPUs (Intel Xeon).", "r²SCAN single point (3 atoms, 5,400 k-points): 20 s on 4 vCPUs (Intel Xeon).", "Together these used 6.9 vCPU-minutes."]}}